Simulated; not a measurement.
{"formula": "W2Se3S", "space_group": "P-6m2", "property": "point defect", "of": {"defect": "Se vacancy", "site": ["Se", "2g", 0, 0, 0.1897]}, "method": {"name": "HSE06 supercell at one k-point, with the atoms held where r²SCAN+rVV10 left them after a search in PBEsol, and corrected for its size", "program": "VASP 6.6.1, with our DFT code for the band gap and the permittivities, and pydefect 0.10.1 for the correction", "known_error": "Seven anion vacancies' levels were 0.5 eV from measured ones on average."}, "caution": "Some of these results are doubtful; see the notes after them.", "values": {"stable_charges": null, "transition_levels": null}, "structure": {"cell": {"a": 3.265, "c": 25.983}, "sites": [["W", "1a", 0, 0, 0], ["W", "1b", 0, 0, 0.5], ["W", "2h", "1/3", "2/3", 0.2543], ["Se", "2g", 0, 0, 0.1897], ["Se", "2g", 0, 0, 0.3188], ["Se", "2h", "1/3", "2/3", 0.0646], ["S", "2h", "1/3", "2/3", 0.441]], "relaxed_in": "r²SCAN+rVV10", "starting_structure": "a calculated one from the Alexandria database"}, "ground_state": {"method": "r²SCAN+rVV10", "program": "our DFT code", "energy_above_hull_meV_per_atom": 10, "magnetic_order": "none"}, "notes_on_the_results": {"notes": ["Charges from +2 to −2 were calculated, in a supercell of 108 atoms whose images lie 9.8 Å apart. There, at one mean-value k-point, away from Γ, VASP relaxed eleven defect structures with PBEsol, and then, with r²SCAN+rVV10, the best at each charge that the defect held. A relaxation stops, often at its first step in the second functional, once it is predicted to gain under 4 meV more in the first or 8 meV in the second, and that gain is counted. One that runs out of steps may have up to 50 meV left. The size correction (after Kumagai and Oba) uses a static permittivity taken as 6.2 to 14.4 by axis. In our DFT code's perturbation theory with r²SCAN a polar vibration is too near zero in frequency to fix the permittivity, and that vibration is taken as real and very soft. Of three sites it is on the one that is lowest at a charge of +2, by 0.01 and 0.03 eV in PBEsol. Its other charges were started only there, and on another site its levels may differ.", "VASP then ran HSE06 on two of the defect's structures and on the perfect cell, with the atoms held. Those are the states that were stable in r²SCAN or might become so, and the hybrid hasn't tested any other charge. The valence-band top is the perfect cell's highest level, moved by r²SCAN's step from its k-point to the true top, and the gap of 0.9 eV is HSE06's by our DFT code. These values leave out spin–orbit coupling, which narrows the ground state's gap by 0.07 eV.", "Its levels in HSE06 aren't settled, since not every run finished soundly.", "Counting from the valence-band top, the study from r²SCAN+rVV10's energies, in the same gap, has no level in the gap.", "These further numbers aren't settled. HSE06 has only a state at a charge of 0, and so no level.", "The remaining notes are on the crystal's structure and ground state.", "At its size, the gap in r²SCAN+rVV10 is typically 20 to 40% too narrow, by our tests, and can be under half the real one."]}, "run_times": {"this_property": ["Our DFT code, r²SCAN single point, 2 runs (12 atoms): 10 s (49 k-points) and 23 s (288 k-points) on 4 vCPUs (AMD EPYC).", "Our DFT code, r²SCAN single point with band energies (12 atoms, 200 k-points, bands at 79 k-points): 15 s on 16 vCPUs (AMD EPYC).", "Our DFT code, r²SCAN single point with band energies, 2 runs (12 atoms): 16 s (200 k-points, bands at 25 k-points) and 19 s (162 k-points, bands at 4 k-points) on 4 vCPUs (AMD EPYC).", "Our DFT code, HSE06 single point with band energies (12 atoms, 128 k-points, bands at 2 k-points): 1.8 min on 16 vCPUs (AMD EPYC).", "Our DFT code, HSE06 single point (12 atoms, 128 k-points): 78 s on 16 vCPUs (AMD EPYC).", "Our DFT code, r²SCAN DFPT Γ-point phonons, permittivity and Born charges with their ground state (12 atoms, 288 k-points, 288-point k-mesh for the density and further k-points of its own for the field's response): 2.3 min on 16 vCPUs (AMD EPYC).", "pydefect, finite-size charge corrections, 11 runs: 2 to 3 s each on 4 vCPUs (AMD EPYC), summing to 28 s.", "Its runs, timed or not, include those on the perfect crystal, and the semilocal search for the defect's structures."]}}